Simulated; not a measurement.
{"property": "XPS core-level shifts at a defect", "host": "α-quartz SiO₂", "formula": "SiO2", "space_group": "P3_221", "defect": "Zr on a site of Si next to an interstitial K", "symbol": "Zr_Si–K_i(+1)", "charge": 1, "series": ["Core-level shifts of K in α-quartz SiO₂", "Core-level shifts of Zr in α-quartz SiO₂", "Core-level shifts of the host's atoms around a guest on a site of Si next to an interstitial K in α-quartz SiO₂"], "method": "Every value is calculated by DFT, and not measured, in the plane-wave PAW program VASP 6.6.1. The cell has 144 sites, on a lattice from r²SCAN in our DFT code, with one mean-value k-point, a cutoff of 410 eV and the PAW files K_sv, O, Si_GW and Zr_sv. The start is the lowest state of this charge in an earlier search of many sites, shapes and spins, in r²SCAN and HSE06. Its relaxation is in the meta-GGA r²SCAN, as a closed shell. That state's bonds, charges and core levels are used to choose at most three atoms, within 5.5 Å of the defect. On that structure, r²SCAN, the screened hybrid HSE06 and the GGA PBEsol give each one's binding energy as the difference of two total energies (ΔSCF), without and with a whole core hole. Its electron leaves the cell, the valence electrons relax, and the atoms and the other core electrons are held. The hole has no spin, and there is no spin–orbit coupling. Such an energy holds a constant of the PAW file, so only its shift is given, from a reference in the same supercell. Our own code aligns each cell with the perfect one by its far atoms' core levels, and takes out the potential of a charged defect's images, as Kumagai and Oba's point charges (Phys. Rev. B 89, 195205) in the crystal's calculated static permittivity. Bader charges are from critic2, with the smooth valence density summed in the whole density's basins, so they can differ from all-electron ones. The warm-ups start from neutral atoms' density, which in a charged cell draws a harmless warning from VASP's mixer (BRMIX).", "definitions": "A positive shift is to a higher binding energy. It's that between two peaks of one sample, with one Fermi level, in the limit of few defects. A defect that moves the Fermi level also moves all the peaks together, which isn't counted. A charged defect's own potential is counted, with no screening by free carriers or by a nearby defect of the other sign. The initial-state part is from the Kohn–Sham core level in the ground state, and the screening part is the rest, which is negative where the electrons screen the hole better than at the reference. The final state is the one that an SCF with a closed shell reached, and there are no satellites, widths or intensities. Few atoms lie beside a dilute defect, so a shift doesn't show that its peak could be seen. A small v is a vacancy.", "lab_check": "This method missed its lab check, whose mark was a mean miss of 25%. On 36 shifts of a host's atom with one or two known bonds changed, r²SCAN's mean miss was 0.63 eV, or 56% of the measured shifts' mean size (59% in HSE06 and 52% in PBEsol). Of the 34 that were measured at 0.3 eV or more, it gave 33 the right sign and 1 almost no shift, but it gave the smaller shift of Si–H in silicon the wrong sign. All are lines of O, C, Si, Ge or As, so no metal's line was checked, and none was measured at a lone defect in a bulk crystal. They are of the same bond at a surface, at an interface or in a film, where its strain, screening and charge differ. Our shift was too large in 13 of the 14 where our defect was charged (mostly O–H), and too small in 15 of the 22 where it was neutral. On 6 shifts between two forms of a guest, mostly in heavily doped or implanted samples, r²SCAN's mean miss was 2.55 eV (89%), with every sign right. Most of that miss is from two shifts in SiO₂ between forms of opposite charge, which it made about 2.5 times too large.", "known_error": "In our tests in r²SCAN, a cell about twice as large moved 35 shifts at 16 charged defects by a mean 0.02 eV (1.5% of their mean size) and at most 0.08, and 12 shifts at 6 neutral ones by a mean 0.04 eV (6%) and at most 0.15, at a deep defect in silicon. A cutoff of 600 eV with harder PAW files for the light elements moved 20 shifts by a mean 0.01 eV (0.7%). Like atoms' core levels in the perfect cells differ by up to 0.04 eV, and mostly by under 0.01, so a shift of under 0.1 eV means little. Searching 61 defects again, with three times the random moves, found a lower state at 7 of their 183 stable charges (4%).", "notes": ["A list of an atom's neighbours stops at twelve or fourteen, and may skip mere contacts, so more atoms can lie within its range of lengths."], "lines": [{"line": "K 2p", "atom": "K1", "which": "the defect's own K", "neighbours_in_r²SCAN": "8 O at 2.43 to 2.96 Å and 5 Si at 2.99 to 3.13 Å", "Bader_charge_in_r²SCAN_e": 0.83, "against": "the line of K_i(+1) in the same crystal", "shift_eV": {"r²SCAN": -0.11, "HSE06": -0.11, "PBEsol": -0.11}, "agreement_between_methods": "The three methods agree on the sign. They span 0.00 eV, or 0% of their mean size.", "parts_in_r²SCAN_eV": {"initial_state": -0.07, "screening": -0.04}, "alignment_and_images_included_in_r²SCAN_eV": 0.05, "reference_sites_in_r²SCAN": [{"neighbours": "8 O at 2.41 to 3.06 Å and 4 Si at 2.96 to 3.08 Å", "Bader_charge_e": 0.84}]}, {"line": "Zr 3d", "atom": "Zr2", "which": "the defect's own Zr", "neighbours_in_r²SCAN": "4 O at 1.93 to 1.96 Å", "Bader_charge_in_r²SCAN_e": 2.63, "against": "the line of Zr_Si(0) in the same crystal", "shift_eV": {"r²SCAN": 1.01, "HSE06": 1.03, "PBEsol": 0.99}, "agreement_between_methods": "The three methods agree on the sign. They span 0.04 eV, or 4% of their mean size.", "parts_in_r²SCAN_eV": {"initial_state": 1.06, "screening": -0.05}, "alignment_and_images_included_in_r²SCAN_eV": 0.79, "reference_sites_in_r²SCAN": [{"neighbours": "4 O at 1.93 to 1.94 Å", "Bader_charge_e": 2.63}]}, {"line": "O 1s", "atom": "O5", "which": "the O whose bonds the defect changes most, or one of several such, which is on or near a site of its own, 2.0 Å from the nearest part of the defect", "neighbours_in_r²SCAN": "1 Si at 1.61 Å, 1 Zr at 1.96 Å and 1 K at 2.96 Å", "Bader_charge_in_r²SCAN_e": -1.45, "against": "the line of O in the perfect crystal", "shift_eV": {"r²SCAN": -0.14, "HSE06": -0.12, "PBEsol": -0.1}, "agreement_between_methods": "The three methods don't settle the sign, as at least one is within 0.1 eV of zero. They span 0.04 eV, or 33% of their mean size.", "parts_in_r²SCAN_eV": {"initial_state": 0.54, "screening": -0.68}, "alignment_and_images_included_in_r²SCAN_eV": 0.85, "reference_sites_in_r²SCAN": [{"neighbours": "2 Si at 1.61 to 1.62 Å", "Bader_charge_e": -1.62}]}], "structure_in_r²SCAN": {"shape": "One K lies between the sites, with 8 O at 2.43 to 2.96 Å and 4 Si at 2.99 to 3.12 Å. One Zr lies on a 4-fold site of Si, with 4 O at 1.93 to 1.96 Å. Those two atoms are 3.34 Å apart.", "largest_force_eV_per_Å": 0.02, "triplet_above_the_closed_shell_at_this_structure_and_k_point_eV": 6.53, "nearest_and_most_shifted_atoms": {"columns": "atom, x, y and z (Å from the defect's middle), Bader charge (e), and initial-state shift (eV; K 2p, O 1s, Si 2p and Zr 3d) from its own site in the perfect crystal, or for one of the defect's own atoms from its reference", "rows": ["K1 0.428 -0.680 1.462 +0.83 -0.07", "Zr2 -0.428 0.680 -1.462 +2.63 +1.06", "O3 -1.480 1.536 -2.838 -1.43 +0.42", "O4 1.449 0.458 -1.910 -1.44 +0.44", "O5 -0.163 1.868 0.069 -1.45 +0.54", "O6 -1.227 -0.845 -0.520 -1.47 +0.63", "O7 -1.470 -2.188 1.672 -1.62 +0.96", "O8 2.651 0.303 1.238 -1.62 +1.15", "O9 1.154 0.883 3.352 -1.62 +1.18", "O10 0.830 -2.924 2.764 -1.62 +1.08", "O11 2.246 -1.991 -0.050 -1.62 +1.09", "O12 -1.357 1.227 2.765 -1.62 +0.95", "Si13 -2.325 -1.399 0.534 +3.22 +0.79", "Si14 2.331 1.460 2.358 +3.23 +1.12", "O15 -0.910 -1.527 -3.531 -1.62 +1.05", "Si16 -0.639 -3.441 2.267 +3.22 +0.72", "Si17 -0.346 0.957 4.008 +3.23 +1.03", "Si18 3.386 -0.944 0.484 +3.23 +0.97"]}, "references": {"K_i(+1)": "One K lies between the sites, with 8 O at 2.41 to 3.06 Å and 4 Si at 2.96 to 3.08 Å.", "Zr_Si(0)": "One Zr lies on a 4-fold site of Si, with 4 O at 1.93 to 1.94 Å."}, "primitive_cell_Å": ["4.9192 0.0000 0.0000", "-2.4596 4.2602 0.0000", "0.0000 0.0000 5.4160"], "supercell_matrix": [[-2, 1, 0], [-2, -3, 0], [2, 1, 2]], "nearest_image_Å": 13}, "run_times": ["r²SCAN relaxation in VASP, with core levels and a triplet's single point, 3 runs (144 to 145 atoms): 683 to 1,239 s each on 16 vCPUs (AMD EPYC, Intel Xeon).", "r²SCAN relaxation of the perfect cell in VASP, with core levels and Bader charges (144 atoms): 271 s on 16 vCPUs (Intel Xeon).", "r²SCAN single point in VASP, and its Bader charges in critic2, 4 runs (144 to 145 atoms): 175 to 191 s each on 16 vCPUs (AMD EPYC, Intel Xeon).", "r²SCAN single points without a core hole and with each, in VASP, from a semilocal warm-up, 4 runs (144 to 145 atoms): 248 to 774 s each on 16 vCPUs (AMD EPYC, Intel Xeon).", "HSE06 single point without a core hole, in VASP, from a semilocal warm-up, 4 runs (144 to 145 atoms): 575 to 883 s each on 16 vCPUs (AMD EPYC).", "HSE06 single point with a core hole, in VASP, from a semilocal warm-up, 6 runs (144 to 145 atoms): 509 to 1,044 s each on 16 vCPUs (AMD EPYC, Intel Xeon).", "PBEsol single points without a core hole and with each, in VASP, from a semilocal warm-up, 4 runs (144 to 145 atoms): 157 to 376 s each on 16 vCPUs (AMD EPYC, Intel Xeon).", "PBEsol single point without a core hole, in VASP, from a semilocal warm-up (144 atoms): 74 s on 16 vCPUs (Intel Xeon)."]}